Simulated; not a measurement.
{"series": "addition to dangling bonds, as the site's atoms change (reaction: GeCl₂(g) → GeCl₂*; crystal: Si; face: (001)-2×1; cover of the other sites: none; site: the two atoms of one dimer)", "what_changes": "the site's atoms", "about": "These values are gathered from the members' own records, and the series may have further members that aren't given here. A pair of members is compared in the methods that have both. The methods disagree on it if two put it in opposite orders, each by more than any stated margin, and it's otherwise too close to tell if one is within that margin. Signs are counted likewise. A percentage is null where the mean size is within the margin. Agreement between methods doesn't show that they're right.", "quantities": [{"quantity": "the largest rise on the whole way from the reactants to the products, any desorption included, in eV", "methods_and_checks": ["Plane-wave PAW DFT on slabs in the DFT code, with no zero-point terms. A learned potential proposed the structures, r²SCAN+rVV10 converged them, and any other method is a single point on those. This sort of step missed our check against measurements. Against the measured activation energy of acetylene's sticking on Si(001), with zero-point terms added and the lowest of our mechanisms, r²SCAN+rVV10 was 0.50 eV too low (311% of its size). On the same structures the error was 0.48 eV (302%) in HSE06-D3(BJ), 0.41 eV (255%) in rev-vdW-DF2, 0.01 eV (6%) in RPBE. An apparent activation energy of sticking is only a rough measure of the saddle's energy from the gas. RPBE has no dispersion term, so can put a state that dispersion binds, as it does a large adsorbed molecule, far too high. The methods' agreement is therefore also counted without it."], "members": [{"member": "at the two atoms of one dimer (bare Ge and bare Ge)", "note": "No saddle was found.", "r²SCAN+rVV10": 0.0}, {"member": "at the two atoms of one dimer (bare Si and bare Si)", "note": "No saddle was found. Its own record lists a doubt.", "r²SCAN+rVV10": 0.0}]}]}